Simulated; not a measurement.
{"series": "Loss of X from GeIX3 as a radical, in the gas", "what_changes": "the ligand X", "about": "These values are gathered from the members' own records, and the series may have further members that aren't given here. A pair of members is compared in the methods that have both. The methods disagree on it if two put it in opposite orders, each by more than any stated margin, and it's otherwise too close to tell if one is within that margin. Signs are counted likewise. A percentage is null where the mean size is within the margin. Agreement between methods doesn't show that they're right.", "quantities": [{"quantity": "the reaction's enthalpy at 298 K, in kJ/mol", "methods_and_checks": ["Single points, in Gaussian bases, on PBE0-D3(BJ) structures, with shared vibrational and spin–orbit terms. CCSD(T) is in a triple-zeta basis, with MP2's correction to quadruple zeta. A member may never have been made. The check that follows covers only the members that are marked as within it. On 36 measured main-group bond enthalpies (nearly all to H, halogens or alkyls, and none of them to Ga or In), ωB97M-V is off by a mean of 10 kJ/mol (3.1%), and passes the marks that were set beforehand."], "members": [{"member": "GeH3I (X = H)", "note": "It's within the check.", "ωB97M-V": 336.4, "PBE0-D3(BJ)": 325.6, "r²SCAN-D4": 326.1, "ωB97M(2)": 343.0, "CCSD(T)": 343.6}, {"member": "GeMe3I (X = Me)", "note": "It's within the check.", "ωB97M-V": 327.4, "PBE0-D3(BJ)": 318.5, "r²SCAN-D4": 300.0, "ωB97M(2)": 335.8, "CCSD(T)": 331.4}, {"member": "GeCl3I (X = Cl)", "note": "It's within the check.", "ωB97M-V": 356.0, "PBE0-D3(BJ)": 350.6, "r²SCAN-D4": 346.7, "ωB97M(2)": 363.7, "CCSD(T)": 359.0}], "agreement": {"margin": 4.0, "all methods": {"on_each_member's_sign": {"agree": 3, "disagree": 0}, "on_each_pair's_order": {"agree": 3, "disagree": 0}}, "PBE0-D3(BJ) against ωB97M-V": {"on_each_member's_sign": {"agree": 3, "disagree": 0}, "on_each_pair's_order": {"agree": 3, "disagree": 0}, "mean_difference": -8.37, "mean_absolute_difference_as_percent_of_the_mean_size": 2.5, "mean_absolute_difference_in_changes_between_members_as_percent_of_their_mean_size": 18.9}, "r²SCAN-D4 against ωB97M-V": {"on_each_member's_sign": {"agree": 3, "disagree": 0}, "on_each_pair's_order": {"agree": 3, "disagree": 0}, "mean_difference": -15.7, "mean_absolute_difference_as_percent_of_the_mean_size": 4.6, "mean_absolute_difference_in_changes_between_members_as_percent_of_their_mean_size": 63.3}, "ωB97M(2) against ωB97M-V": {"on_each_member's_sign": {"agree": 3, "disagree": 0}, "on_each_pair's_order": {"agree": 3, "disagree": 0}, "mean_difference": 7.57, "mean_absolute_difference_as_percent_of_the_mean_size": 2.2, "mean_absolute_difference_in_changes_between_members_as_percent_of_their_mean_size": 6.3}, "CCSD(T) against ωB97M-V": {"on_each_member's_sign": {"agree": 3, "disagree": 0}, "on_each_pair's_order": {"agree": 3, "disagree": 0}, "mean_difference": 4.73, "mean_absolute_difference_as_percent_of_the_mean_size": 1.4, "mean_absolute_difference_in_changes_between_members_as_percent_of_their_mean_size": 14.7}}}, {"quantity": "the length of the bond that breaks, in Å", "methods_and_checks": ["Relaxed in PBE0-D3(BJ), in the DFT code. On 33 measured gas-phase bond lengths, PBE0-D3(BJ) is off by a mean of 0.009 Å (0.5%), and passes the marks that were set beforehand."], "members": [{"member": "GeH3I (X = H)", "PBE0-D3(BJ)": 1.523}, {"member": "GeMe3I (X = Me)", "PBE0-D3(BJ)": 1.942}, {"member": "GeCl3I (X = Cl)", "PBE0-D3(BJ)": 2.122}]}]}